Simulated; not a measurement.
{"material": "amorphous Ta₄₀W₄₀Si₂₀", "nominal_atomic_percent": {"Si": 20, "Ta": 40, "W": 40}, "how_its_cells_were_made": "The learned potential PET-MAD-S 1.6 cooled 6 melts of about 100 atoms (starting temperature 3300 to 3700 K) at 37 to 40 K/ps, with its pressure corrected to DFT's, to 45% of their starting temperature, and then to 300 K in a few ps. VASP, in r²SCAN at one k-point, without spin, then relaxed each glass's atoms and volume at 0 K. So fast a quench leaves more disorder than a real glass has, and the composition may really crystallise or unmix.", "cell": "Number 2 of 6. One cell's values scatter about the glass's.", "atoms_in_the_cell": {"Si": 20, "Ta": 40, "W": 40}, "structure": {"method": "A learned potential's quench, relaxed in r²SCAN by VASP.", "cubic_cell_side_angstrom": 11.819, "positions_angstrom": {"Si": [[11.52, 8.34, 8.04], [1.03, 7.71, 3.03], [2.49, 2.87, 2.14], [4.16, 6.92, 8.77], [8.65, 6.74, 7.25], [5.34, 3.23, 5.93], [11.65, 1.18, 3.95], [6.82, 5.75, 2.43], [2.67, 10.02, 10.8], [10.93, 3.4, 6.98], [8.79, 7.74, 11.14], [7.23, 3.05, 10.32], [0.9, 5.98, 10.68], [5.36, 10.12, 4.79], [4.82, 9.81, 7.68], [7.09, 1.48, 2.36], [4.22, 5.13, 11.7], [1.66, 11.74, 8.03], [9.67, 2.79, 10.14], [4.5, 8.94, 0.86]], "Ta": [[5.83, 5.03, 9.71], [5.01, 1.02, 4.41], [8.34, 7.83, 1.86], [0.34, 11.11, 10.37], [10.92, 1.08, 8.51], [5.05, 5.89, 4.56], [1.3, 9.47, 1.12], [1.98, 2.03, 9.42], [8.45, 5.22, 11.46], [6.82, 0.84, 11.61], [3.01, 4.61, 9.44], [10.37, 6.48, 9.51], [6.11, 6.96, 0.14], [8.66, 4.29, 8.32], [0.94, 5.13, 2.25], [3.59, 10.87, 2.75], [0.08, 4.05, 9.21], [0.84, 8.45, 5.65], [9.45, 9.7, 9.27], [11.11, 5.96, 6.69], [7.22, 9.74, 11.62], [3.98, 7.79, 6.38], [1.97, 5.97, 4.96], [3.96, 0.01, 9.27], [8.09, 6.68, 4.56], [11.8, 2.6, 1.9], [11.09, 7.01, 0.94], [2.27, 9.23, 8.33], [9.41, 4.73, 2.41], [3.04, 10.86, 5.93], [2.17, 0.68, 0.5], [9.35, 2.06, 3.43], [5.88, 0.15, 6.91], [10.23, 11.05, 4.5], [10.58, 8.98, 2.97], [7.9, 9.49, 4.22], [1.05, 10.67, 3.76], [6.48, 3.65, 0.9], [3.39, 1.82, 6.88], [7.13, 7.53, 9.22]], "W": [[3.15, 6.95, 1.83], [11.68, 1.8, 11.17], [11.52, 10.6, 7.01], [9.83, 8.61, 6.01], [4.41, 2.55, 11.06], [5.68, 8.17, 2.99], [7.57, 2.31, 6.3], [1.55, 4.02, 6.9], [11.25, 11.74, 1.52], [2.28, 1.21, 3.95], [2.97, 7.39, 10.99], [0.44, 8.42, 10.48], [7.57, 0.27, 4.59], [9.13, 2.25, 0.76], [6.73, 5.18, 6.67], [9.14, 4.33, 5.36], [8.72, 11.23, 1.91], [4.21, 4.63, 2.26], [9.97, 1.43, 5.99], [10.26, 9.59, 0.2], [4.65, 1.69, 1.86], [3.99, 5.01, 7.03], [8.63, 11.06, 6.9], [8.13, 1.23, 8.67], [4.9, 8.97, 10.11], [9.41, 0.12, 10.9], [1.61, 6.58, 8.05], [5.52, 2.58, 8.54], [0.87, 1.47, 6.24], [10.99, 4.39, 11.79], [6.73, 3.63, 3.87], [1.86, 3.75, 11.71], [3.23, 8.53, 4.02], [3.33, 3.54, 4.49], [6.18, 10.89, 2.28], [11.71, 3.74, 4.53], [4.67, 11.3, 0.01], [6.7, 10.83, 9.25], [7.12, 8.86, 6.86], [10.95, 6.38, 3.98]]}}, "density": {"method": "The volume that VASP's r²SCAN gave after the learned potential's quench.", "known_error": "Against 31 measured amorphous metals it was 3% high on average, and its root-mean-square error in a change was 9%.", "g_per_cm3": 15.2}, "resistivity": {"method": "Calculated by the Kubo–Greenwood formula, in r²SCAN without spin, by our plane-wave PAW DFT code, at 500 eV on a shifted 3×3×3 mesh. The formula's delta function is broadened to a half-width of 0.1 eV at 1/e of its height. The conductivity is averaged over the axes. The structure is VASP's relaxed one, with no thermal motion, so the temperature enters only by the Fermi function. Spin–orbit coupling, localisation beyond the cell, and a real sample's impurities, voids and surfaces are left out.", "known_error": "It narrowly missed our bar on 93 measured amorphous metals with under 40% of Mn, Fe and Co. It was about 10% low on average, and the root-mean-square error of the logarithm was 26% (32% among films), against 53% for one constant. By a split made afterwards, the 71 that are based on transition metals give 21% against 28%, with 83% of clearly different pairs in the right order, where our bar is 85%. All ten that measure over 300 µΩ cm came out at 0.4 to 0.7 of that. Only one of the 93 held nitrogen, and none was a boride or phosphide of an early transition metal.", "cautions": ["Some of these results are doubtful; see the notes after them."], "at_300_k_microohm_cm": 179.0, "at_other_broadenings_microohm_cm": {"0.05 eV": 180.0, "0.2 eV": 178.0, "0.4 eV": 169.0}, "notes_on_the_results": {"cautions": ["In this cell, the program found no broadening at which the conductivity is level at 300 K.", "Among the checked alloys that were calculated at 100 to 200 µΩ cm, one constant did as well as this method (22%), so a small difference from another such alloy may not be real."]}}, "density_of_states": {"method": "Our sums over the same levels, in r²SCAN without spin, by our plane-wave PAW DFT code, each broadened by exp(−x²/s²) with s = 0.15 eV, and counting both spins.", "known_error": "It wasn't checked against measurements. A measured Sommerfeld coefficient is larger than the bare one, by the electrons' coupling to vibrations and spins.", "at_the_fermi_level_per_ev_and_atom": 0.57}, "run_times": ["r²SCAN ground state and Kubo–Greenwood sums in our DFT code (100 atoms): 258 s on 16 vCPUs (AMD EPYC)."]}